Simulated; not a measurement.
{"formula": "CeCrPO", "space_group": "P4/nmm", "property": "relaxed structure and formation energy", "method": {"name": "r²SCAN", "program": "dft", "known_error": "On magnetic metals in our tests, it missed measured formation enthalpies by 0.08 eV per atom and volumes by 2% on average. Its competing phases and elements may have used any of our builds. Put on one zero, their energies agreed within 0.13 meV per atom in nine of ten, but about one magnetic run in fifty ended in another state."}, "notes": ["The hull is built from a list of measured and predicted phases of these elements, in the same method. Most of those were relaxed by a learned potential and then loosely by DFT, which in a few left the potential's cell as it was.", "In our tests the cohesive energies of 22 transition metals missed by 0.4 eV per atom on average, and a compound carries its elements' errors in proportion.", "The states at the Fermi level are averaged over about 0.1 eV.", "Our list of phases has no other structure of this formula, so none was compared.", "r²SCAN leaves the 4f electron of trivalent Ce at the Fermi level, which can make an insulator a metal. A partly filled 4f shell has several states in r²SCAN, and a calculation can end in one that is up to 0.1 eV per atom above the lowest.", "r²SCAN can give a metal moments that are too large, or that the real one lacks, and can choose the wrong order.", "The moment on Ce is the spin alone, without the orbital moment, which opposes the spin and is usually larger."], "caution": "Some of these results are doubtful; see the notes after them.", "values": {"formation_energy_eV_per_atom": -2.087, "energy_above_hull_meV_per_atom": 0, "cohesive_energy_eV_per_atom": 5.51, "band_gap_eV": 0.0, "states_at_fermi_level_per_eV_per_atom": 0.73, "unenhanced_sommerfeld_coefficient_mJ_per_K2_per_mol_of_atoms": 1.72, "density_g_per_cm3": 6.08, "volume_Å3_per_atom": 16.31, "magnetic_order": "antiferromagnetic", "kind_of_order_is_decided_in_this_method": false, "net_moment_μB_per_formula_unit": 0.0, "dimensions_of_bonding": 3, "is_polar": false, "nearest_neighbours_Å": {"Ce–O": 2.32, "Cr–P": 2.42}, "neighbours": {"Ce": "4 O at 2.32 Å and 4 P at 3.19 Å", "Cr": "4 P at 2.42 Å and 4 Cr at 2.76 Å [CrP₄ tetrahedron]", "P": "4 Cr at 2.42 Å and 4 Ce at 3.19 Å", "O": "4 Ce at 2.32 Å"}, "shortest_distances_of_other_pairs_Å": {"Ce–Cr": 3.6, "Ce–Ce": 3.74}, "lowest_mixture_of_other_formulas": [{"formula": "Ce7O12", "space_group": "R-3", "share_of_atoms": 0.396, "formation_energy_eV_per_atom": -3.749, "structure_is_from": "the Materials Project"}, {"formula": "Cr2P", "space_group": "P-62m", "share_of_atoms": 0.25, "formation_energy_eV_per_atom": -0.406, "structure_is_from": "the Materials Project"}, {"formula": "CeP", "space_group": "Fm-3m", "share_of_atoms": 0.208, "formation_energy_eV_per_atom": -1.767, "structure_is_from": "the Materials Project"}, {"formula": "Cr4P3", "space_group": "C2/m", "share_of_atoms": 0.146, "formation_energy_eV_per_atom": -0.501, "structure_is_by_analogy": true}], "energy_above_that_mixture_meV_per_atom": -60}, "structure": {"origin_choice": 2, "cell": {"a": 3.902, "c": 8.571}, "sites": [["Ce", "2c", 0.25, 0.25, 0.3528], ["Cr", "2a", 0.75, 0.25, 0], ["P", "2c", 0.25, 0.25, 0.8333], ["O", "2b", 0.75, 0.25, 0.5]], "relaxed_in": "r²SCAN", "before_relaxation": {"source": "a calculated one from the Open Quantum Materials Database", "space_group": "P4/nmm", "origin_choice": 2, "cell": {"a": 4.155, "c": 8.647}, "sites": [["Ce", "2c", 0.25, 0.25, 0.3622], ["Cr", "2a", 0.75, 0.25, 0], ["P", "2c", 0.25, 0.25, 0.8403], ["O", "2b", 0.75, 0.25, 0.5]]}}, "notes_on_the_results": {"notes": ["DFT reaches this structure both by itself and after a learned potential has taken the relaxation's first steps. No distortion of lower symmetry was looked for, except any that an order of spins or orbitals brings, so the crystal may be unstable against one.", "Through its 4 P and 4 O, Ce shares faces with 4 Ce, edges with 4 Ce and 4 Cr, and corners with 4 Ce and 8 Cr. Through its 4 P, Cr shares edges with 4 Ce and 4 Cr, and corners with 8 Ce and 4 Cr (Cr–P–Cr 108°).", "The formation energy is relative to fcc Ce, antiferromagnetic bcc Cr, black P (measured enthalpies usually start from red P or else from white P, which lies higher) and O₂ molecules.", "The magnetic order is undecided, since the lowest states are too close to rank with confidence.", "In its magnetic order, a distortion shifts atoms by up to 0.01 Å, which is averaged out in the structure that is given."]}, "run_times": {"relaxation_and_ground_state": ["The learned potential PET-OMat, first guess at the structure, which DFT may not use (8 atoms): 13 s on 4 vCPUs (AMD EPYC).", "r²SCAN single point, 18 runs: from 11 s (8 atoms, 294 k-points, light settings) to 57 s (8 atoms, 648 k-points, spin-polarised) on 4 vCPUs (Intel Xeon), summing to 7.1 min.", "r²SCAN single point, 16 runs (spin-polarised): from 5 s (16 atoms, 196 k-points, light settings) to 38 s (16 atoms, 324 k-points) on 16 vCPUs, summing to 4.0 min.", "r²SCAN relaxation, 5 runs (spin-polarised): from 10 s (8 atoms, 294 k-points, 6 steps) to 29 s (16 atoms, 196 k-points, 7 steps) on 16 vCPUs (Intel Xeon), summing to 1.7 min.", "r²SCAN single point (8 atoms, 64 k-points, spin-polarised): 34 s on 4 vCPUs (Intel Xeon).", "r²SCAN relaxation (8 atoms, 100 k-points, spin-polarised, 8 steps): 2.7 min on 4 vCPUs (Intel Xeon).", "r²SCAN single point with band energies (16 atoms, 324 k-points, bands at 184 k-points, spin-polarised): 45 s on 16 vCPUs (Intel Xeon).", "Together these used 2.4 vCPU-hours."]}}